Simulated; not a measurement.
{"property": "binding of a point defect to a dislocation", "host": "AlN", "host_structure": "wurtzite", "dislocation": "perfect basal screw dislocation", "burgers_vector": "1/3⟨11-20⟩, 3.11 Å long", "line": "⟨11-20⟩", "form": "shuffle set, in the middle of a six-membered ring (rings as seen along the line)", "defect": "C in place of Al", "series": ["Substitutes for Al, and its vacancy, at the perfect basal screw dislocation (shuffle set) in AlN, by defect", "C in place of Al at the dislocations of AlN, by dislocation"], "definition": "The defect's energy in the perfect crystal less that at its best place found at the core, each over the same cell without it, so that a positive value means attraction. The defect is defined by the atoms added and removed, and may take any shape. The main value has the Fermi level at the middle of each method's own gap, and on each side the charge that HSE06 makes stable there, among those found. The cores' own bands keep their filling.", "cell": "A periodic cell of 576 atoms, 12.4 Å long along the line, has two straight dislocations of opposite sign. Each lies 15 Å from the nearest other, and the cell was strained to cancel its mean stress, except along the line. They were begun undissociated, and the cell is too small for widely split partials. One dislocation takes the defect.", "method": "Plane-wave PAW DFT in our DFT code, at 0 K, with no vibrations or spin–orbit coupling. Every run has a cutoff of 330 eV (the middle of its fade, and below the program's default for many elements) and Gaussian smearing of 0.01 eV. r²SCAN relaxed the structures, at its own lattice. The values in HSE06 and a dielectric-dependent r²SCAN hybrid (23.6% exact exchange, which is 1/ε∞ in r²SCAN) are single points on those. Each supercell's energy follows our DFT code's search for lower electronic states, magnetic ones included. The reference is a perfect supercell of 576 atoms with the same length along the line. Forces are under 0.02 eV/Å, at the k-point (¼, ¼, ¼). Charged cells have Kumagai and Oba's correction, with r²SCAN's static permittivity (a mean of 8.2), and the two cells are aligned by the potential at the atoms farthest from the cores. A charge counts only where our own test finds its carriers bound to the defect, and not spread through the cell or along a core. A carrier that only a hybrid's own relaxation would trap is missed.", "search": "At the core the learned potential PET-MAD made 57 relaxations, from unlike sites and from random leaps. At each charge of the main search another learned potential relaxed 37 starts. DFT relaxed 28 structures: the lowest of those and some sites picked for their strain or bonding, and at other charges its own lowest and some with a bond opened. The perfect crystal was searched likewise, with 20 in DFT.", "known_errors": "This kind of calculation missed its small check against measurements. In Si, r²SCAN binds neutral O 44% and neutral B 90% more strongly than measured, and neutral Au 53% more weakly, though measurements average over sites. A weaker check of sites, mostly against images of nitride alloys, passed with 9 of 10: in eight cases in GaN, AlN and diamond (four from one experiment) r²SCAN puts the solute on the observed side of the core, as its size alone would, and in GaN it picks the dislocation that gathers more Al, but not the one that gathers more Mg. Binding energies in other hosts, and the charge levels, are unchecked. In 15 repeats, a cell with 1.8 times the atoms changed r²SCAN's binding by 0.025 eV (3%) on average, and by up to 0.08 eV (20%) for a charged dopant in GaAs. In 5, a longer line changed it by 0.016 eV (1%) on average. In 29 random cases, two searches from different seeds, one twice as wide and neither with exchanges of atoms, gave main values within 0.05 eV in 25. For a vacancy and an interstitial in SiC they differed by 0.6 and 0.7 eV (19 and 66%). In 6 cases the energy at some charge differed by over 0.1 eV, so the other charges and the levels are less sure. On 67 bindings in 14 semiconductors, r²SCAN in VASP differed by 0.024 eV (2%) on average, and at most by 0.18 eV (43%), for Cu in InP. That leaves out five in which VASP ended in another spin state, and those in which it gave no value. In 58 tests of r²SCAN, PBEsol and RPBE on small cells, these settings gave forces within 0.5% of those at 600 eV with the default cores.", "charge": {"at_the_core": 1, "in_the_perfect_crystal": 1}, "binding_energy_eV": {"r²SCAN": 2.38, "HSE06": 2.3, "dielectric-dependent r²SCAN hybrid": 2.61}, "agreement": "All find attraction. They span 0.31 eV, or 13% of their mean size.", "by_charge": {"+2": {"r²SCAN at the core": "3 N at 1.34–1.44 Å, 1.0 μB", "r²SCAN in the perfect crystal": "not calculated"}, "+1": {"r²SCAN at the core": "3 N at 1.37–1.43 Å, 0.0 μB", "r²SCAN in the perfect crystal": "4 N at 1.57–1.58 Å, 0.0 μB", "binding_eV": {"r²SCAN": 2.38, "HSE06": 2.3}}, "0": {"r²SCAN at the core": "3 N at 1.43–1.50 Å, 1.0 μB", "r²SCAN in the perfect crystal": "3 N at 1.49–1.50 Å, 1.0 μB", "binding_eV": {"r²SCAN": 2.75}}, "−1": {"r²SCAN at the core": "2 N at 1.31–1.46 Å, 0.0 μB", "r²SCAN in the perfect crystal": "3 N at 1.58–1.59 Å, 0.0 μB", "binding_eV": {"r²SCAN": 4.31, "HSE06": 4.21}}, "−2": {"r²SCAN at the core": "2 N at 1.38–1.52 Å, 1.0 μB", "r²SCAN in the perfect crystal": "2 N at 1.54 Å, 1.0 μB", "binding_eV": {"r²SCAN": 4.53, "HSE06": 4.54}}, "−3": {"r²SCAN at the core": "1 N at 1.33 Å, 0.0 μB", "r²SCAN in the perfect crystal": "1 N + 1 Al at 1.30–1.89 Å, 0.0 μB", "binding_eV": {"r²SCAN": 4.98, "HSE06": 4.95}}}, "charge_levels": {"about": "Transitions between the charges that count, in eV above the perfect crystal's valence edge, so with no shallow, hydrogen-like ones. HSE06 has only the charges that r²SCAN makes stable, or nearly so, in or near its gap, at the core or in the crystal. The core's are given only within the window in which the clean core stays neutral, as judged by the clean array's bands and by opening a bond to trap two carriers, with like trials of one. Here it's narrowed by a deeper trap, which separate runs found by relaxing a guest's charged form without the guest.", "r²SCAN": {"crystal's_gap": 4.91, "in_the_perfect_crystal": {"+1/0": 3.22, "0/−1": 3.48, "−1/−2": 4.36, "−2/−3": 4.53}, "window": [0.28, 4.6], "at_the_core": {"+2/+1": 0.54, "+1/−1": 2.39, "−1/−3": 4.1}, "binding_eV_with_the_Fermi_level_at_the_window's_ends": [2.64, 4.98]}, "HSE06": {"crystal's_gap": 5.59, "in_the_perfect_crystal": {"+1/0": 3.92, "0/−1": 4.03, "−1/−3": 5.08}, "window": [0.27, 5.17], "at_the_core": {"+2/+1": 1.05, "+1/−1": 3.02, "−1/−3": 4.71}, "binding_eV_with_the_Fermi_level_at_the_window's_ends": [3.08, 4.95]}}, "by_place": {"about": "r²SCAN's binding at each unlike place that it relaxed, with the charge +1 there and in the perfect crystal.", "columns": ["x from the core's middle (Å)", "y", "the clean site's volume (% over the crystal's)", "nearest atoms", "binding (eV)"], "rows": [[-2.1, -0.6, 0.8, "3 N at 1.37–1.43 Å", 2.38], [2.3, 1.9, -0.3, "3 N at 1.36–1.43 Å", 2.16], [-0.5, 1.9, 2.7, "3 N at 1.34–1.43 Å", 2.06], [1.2, -1.4, 3.4, "3 N at 1.35–1.45 Å", 0.83], [1.3, 2.0, -0.3, "3 N at 1.35–1.44 Å", 0.77], [7.3, 6.7, 0.0, "4 N at 1.56–1.59 Å", 0.03, "between the dislocations"]]}, "structures_in_r²SCAN": {"about": "Of the main states. Atoms are given in Å from the guest, with z along the line, and at the core y normal to (0001). The crystal's nearest neighbours are 1.89 Å apart. A Löwdin charge depends on its basis, and suits only a comparison of the two places.", "clean_core": {"period_ang": 3.11, "in_6.21_ang_of_line": {"rings_of_3_4_5_or_7_atoms": {}, "atoms_without_their_four_usual_neighbours": {}}, "shortest_and_longest_bonds_ang": {"Al–N": [1.84, 2.08]}, "least_and_greatest_bond_angle_deg": [91, 133]}, "at_the_core": {"ang_from_the_core's_middle": 2.2, "clean_site's_Voronoi_volume_percent_over_the_crystal's": 0.8, "clean_site's_neighbours": {"N": 4}, "electron's_potential_energy_at_the_clean_site_over_the_far_atoms'_eV": -0.37, "nearest_atoms": "3 N at 1.37–1.43 Å", "ang_off_its_site": 0.71, "host_atoms_that_moved_over_0.3_bonds": 0, "Lowdin_charge_e": 0.48, "moment_added_to_the_cell_muB": 0.0, "charge_correction_eV": 0.12, "atoms": ["C 0.00 0.00 0.00", "N 1.04 -0.68 -0.58", "N 0.09 1.39 -0.01", "N -1.21 -0.64 0.39", "Al 0.21 -0.11 -2.65", "Al -2.42 -0.14 -1.18", "Al -1.58 2.31 0.13", "Al 1.21 2.13 1.41", "Al 2.94 -0.22 0.25", "Al 1.22 -2.67 -0.49", "Al -2.28 -0.14 2.01", "N 1.55 -0.87 2.49", "Al -1.37 -2.69 0.74", "N -1.49 -0.78 -2.63", "Al 1.35 2.33 -1.90", "N -2.42 1.73 -1.42"]}, "in_the_perfect_crystal": {"nearest_atoms": "4 N at 1.57–1.58 Å", "ang_off_its_site": 0.02, "host_atoms_that_moved_over_0.3_bonds": 0, "Lowdin_charge_e": 0.46, "moment_added_to_the_cell_muB": 0.0, "charge_correction_eV": 0.12, "atoms": ["C 0.00 0.00 0.00", "N 0.00 1.57 0.00", "N 1.49 -0.52 0.00", "N -0.75 -0.52 1.29", "N -0.75 -0.52 -1.29", "Al 1.79 2.40 0.00", "Al -0.90 2.40 1.55", "Al -0.90 2.40 -1.55", "Al 1.73 -2.50 0.00", "Al -0.87 -2.50 1.50", "Al -0.87 -2.50 -1.50", "Al 2.62 -0.01 -1.56", "Al 2.62 -0.01 1.56", "Al -2.66 -0.01 1.50", "Al -2.66 -0.01 -1.50", "Al 0.03 -0.01 3.06", "Al 0.03 -0.01 -3.06", "N 0.00 -3.15 0.00"]}}, "run_times": ["r²SCAN relaxation of the host alone in the dipole's cell, with a search for lower electronic states, in our DFT code (576 atoms): 324 s on 16 vCPUs (AMD EPYC).", "a search of a defect's sites and shapes, with the learned potential PET-MAD, 2 runs (576 atoms): 314 to 432 s each on 16 vCPUs (Intel Xeon).", "r²SCAN relaxation of the defect in the dipole's cell, with a search for lower electronic states, in our DFT code, 28 runs (576 atoms): 19 to 54 s each on one H100.", "relaxations with a learned potential, and not DFT, 11 runs (576 atoms): 4 to 20 s each on one shared H100.", "r²SCAN relaxation of the host after the guest has left, in the dipole's cell, with a search for lower electronic states, in our DFT code, 9 runs (576 atoms): 20 to 25 s each on one H100.", "HSE06 single point of the defect in the dipole's cell, with a search for lower electronic states, in our DFT code, 5 runs (576 atoms): 30 to 52 s each on one H100.", "HSE06 single point of the host alone in the dipole's cell, with a search for lower electronic states, in our DFT code (576 atoms): 27 s on one H200.", "r²SCAN relaxation of carriers that the clean core traps, in the dipole's cell, with a search for lower electronic states, in our DFT code, 4 runs (576 atoms): 396 to 1,771 s each on 16 vCPUs (AMD EPYC, Intel Xeon).", "HSE06 single point of carriers that the clean core traps, in the dipole's cell, with a search for lower electronic states, in our DFT code (576 atoms): 1,418 s on 32 vCPUs (AMD EPYC).", "dielectric-dependent r²SCAN hybrid single point of the defect in the dipole's cell, with a search for lower electronic states, in our DFT code (576 atoms): 41 s on one H100.", "dielectric-dependent r²SCAN hybrid single point of the host alone in the dipole's cell, with a search for lower electronic states, in our DFT code (576 atoms): 50 s on one H200.", "r²SCAN relaxation of the host alone in the perfect supercell, with a search for lower electronic states, in our DFT code (576 atoms): 280 s on 16 vCPUs (AMD EPYC).", "r²SCAN relaxation of the defect in the perfect supercell, with a search for lower electronic states, in our DFT code, 20 runs (576 atoms): 19 to 96 s each on one H100.", "HSE06 single point of the defect in the perfect supercell, with a search for lower electronic states, in our DFT code, 5 runs (576 atoms): 30 to 35 s each on one H100.", "HSE06 single point of the host alone in the perfect supercell, with a search for lower electronic states, in our DFT code (576 atoms): 33 s on one H100.", "dielectric-dependent r²SCAN hybrid single point of the defect in the perfect supercell, with a search for lower electronic states, in our DFT code (576 atoms): 40 s on one H100.", "dielectric-dependent r²SCAN hybrid single point of the host alone in the perfect supercell, with a search for lower electronic states, in our DFT code (576 atoms): 37 s on one H200."]}